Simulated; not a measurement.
{"formula": "Y2Pd14B5", "space_group": "I4_1/amd", "property": "optical response and colour of a metal", "method": {"name": "r²SCAN", "program": "dft", "known_error": "In our tests on 21 metals, its reflectance near 633 nm missed the measured one by 4 percentage points in the median, but by 19 to 28 in copper, TiN and AuAl₂, and in an earlier test by 38 in VN."}, "notes": ["The spectrum is that of independent particles, without local fields or spin–orbit coupling. The free electrons' damping isn't calculated, but taken as 0.1 eV. The transitions between bands are smeared by 0.1 eV, and their lifetimes, which would smooth peaks and dips, are left out.", "A reflectance is a flat surface's at normal incidence, and the colour is that of its mirror reflection in daylight. They and ε are means over polarisations. The film is free-standing and has that mean ε, and the sunlight is AM1.5G. The sphere is far smaller than the wavelength, and a value for a range is a mean over photon energy.", "The lowest plasmon is taken as the first energy at which ε₁ rises through zero with an ε₂ under 2, or under 5 if that zero is sharp."], "structure": {"origin_choice": 2, "cell": {"a": 8.235, "c": 17.052}, "sites": [["Y", "8e", 0, 0.25, 0.1592], ["Pd", "8c", 0, 0, 0], ["Pd", "16g", 0.187, 0.437, 0.875], ["Pd", "16h", 0, 0.037, 0.7305], ["Pd", "16h", 0, 0.0813, 0.4325], ["B", "4a", 0, 0.75, 0.125], ["B", "16f", 0.2894, 0, 0]], "relaxed_in": "r²SCAN", "starting_structure": "a measured one from the Crystallography Open Database"}, "values": {"unscreened_plasma_energy_of_free_electrons_eV": 2.6, "least_unscreened_plasma_energy_over_polarisations_eV": 1.83, "polarisation_of_plasmon_and_onset": "across c", "lowest_plasmon_eV": null, "interband_onset_eV": null, "reflectance_percent": {"450 nm": 49, "550 nm": 55, "633 nm": 56, "650 nm": 56}, "permittivity_at_633_nm": {"ε1": -1.5, "ε2": 22}, "interband_ε2": {"0.5 eV": 88, "0.75 eV": 53, "1 eV": 32, "1.25 eV": 29, "1.5 eV": 26, "2 eV": 21, "3 eV": 14, "5 eV": 6.8}, "plasmonic_quality_−ε1/ε2_at_633_nm": 0.07, "colour_CIELAB": {"L*": 79, "a*": 0, "b*": 5, "C*": 5}, "sunlight_absorbed_by_an_opaque_piece_percent": 42, "daylight_through_a_10_nm_film_percent": 24, "width_of_hyperbolic_range_eV": 0.0, "absorption_of_a_small_sphere_in_water_um2_per_um3": {"400 to 700 nm": 16, "700 to 1350 nm": 5.2}, "mean_interband_ε2_from_800_to_2500_nm": 42}, "ground_state": {"method": "r²SCAN", "program": "dft", "energy_above_hull_meV_per_atom": 51, "magnetic_order": "none"}, "notes_on_the_results": {"notes": ["The free electrons' plasma energy is 2.60 eV (2.9 across c and 1.8 along c). The plasmon is given for light polarised across c, where the crystal conducts best. That polarisation's ε₁ first rises through zero at 9.40 eV, but with an ε₂ of 2.8 that is too damped to count as a plasmon. With such a loss a zero counts only if its width is under a fifth of its energy, and this one's width is more than that energy. That polarisation has no plasmon up to 24 eV.", "For light polarised across c, the ε₂ of the transitions between bands is already over 1 at 0.3 eV, the lowest energy that is looked at, so no onset is given.", "At 633 nm, depending on the polarisation, it reflects 55% across c and 59% along c, a contrast of 4 points.", "The absorption of a small sphere of it in water has no strong, clear peak between 0.5 and 5 eV, but rises to 64 μm² per μm³ by 5 eV. The sphere's plasmon needs ε₁ near −3.5 and a small ε₂.", "From 1.01 eV to 1.83 eV, ε₁ is negative for one polarisation and positive for another, and that is the widest of several such stretches. But to count as hyperbolic it has to be larger in size than ε₂ in both, and no such range is 0.05 eV wide. Within that stretch it comes nearest at 1.12 eV, where ε is −6.4 + 29i across c and 6.7 + 28i along c."]}, "run_times": {"this_property": ["r²SCAN single point with independent-particle optics (42 atoms, 147 k-points, 630 bands, k·p interpolation between the k-points): 3.8 min on 16 vCPUs (AMD EPYC)."]}}